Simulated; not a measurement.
{"formula": "MgZn2(AsO4)2", "space_group": "P2_1/c", "property": "dielectric response", "method": {"name": "r²SCAN perturbation theory, at 0 K", "program": "dft", "known_error": "In our tests against measurements, in r²SCAN, electronic permittivities of main-group and closed-shell compounds were typically 4% too high (65 crystals), and static ones under 20 were 4% off (85, mostly measured at room temperature)."}, "notes": ["The indices and the reflectance, at normal incidence, hold well below the gap and above the vibrations, and the polarisability is by Clausius and Mossotti's relation. A single permittivity is a mean over directions, and the single index and the reflectance follow from the mean electronic permittivity. The principal indices are listed lowest first, and the birefringence is their spread.", "Tensors have x along a and y in the plane of a and b, and a Born tensor is that of the atom at its site's listed position, with a row for each direction of the field. An element's sites are numbered in the structure's order.", "The listed frequencies are harmonic, at Γ and transverse, with each degenerate set given once. Stability away from Γ wasn't calculated.", "The remaining notes are on the crystal's structure and ground state.", "The gap in r²SCAN is typically 20 to 30% too narrow, by our tests."], "structure": {"cell": {"a": 5.296, "b": 8.401, "c": 8.871, "beta": 119.76}, "sites": [["Mg", "2a", 0, 0, 0], ["Zn", "4e", 0.0175, 0.1388, 0.6127], ["As", "4e", 0.3536, 0.6939, 0.3062], ["O", "4e", 0.1762, 0.6278, 0.7436], ["O", "4e", 0.2132, 0.5668, 0.1357], ["O", "4e", 0.2753, 0.6365, 0.4595], ["O", "4e", 0.2847, 0.1982, 0.1155]], "relaxed_in": "r²SCAN", "starting_structure": "a calculated one from the Materials Project"}, "values": {"static_permittivity": 7.47, "electronic_permittivity": 2.96, "ionic_permittivity": 4.51, "refractive_index": 1.72, "principal_refractive_indices": [1.7, 1.706, 1.755], "birefringence": 0.055, "reflectance_below_the_gap": 0.07, "electronic_polarisability_Å3_per_formula_unit": 16.2, "static_permittivity_tensor": [[7.41, 0, 0.58], [0, 8.26, 0], [0.58, 0, 6.73]], "electronic_permittivity_tensor": [[3.08, 0, -0.03], [0, 2.91, 0], [-0.03, 0, 2.89]], "born_charges_e": [{"site": "Mg", "mean": 2.29, "tensor": [[2.23, 0.18, 0.16], [-0.08, 2.45, -0.32], [-0.21, 0.32, 2.21]]}, {"site": "Zn", "mean": 2.19, "tensor": [[2.31, 0.05, -0.18], [-0.38, 2.27, 0.03], [-0.01, 0.12, 2.0]]}, {"site": "As", "mean": 3.4, "tensor": [[3.68, -0.17, 0.08], [0, 3.12, 0.3], [-0.04, 0.17, 3.4]]}, {"site": "O1", "mean": -1.61, "tensor": [[-1.59, -0.31, 0.14], [-0.42, -1.77, -0.33], [0.24, -0.25, -1.47]]}, {"site": "O2", "mean": -1.76, "tensor": [[-1.1, -0.12, -0.04], [-0.28, -1.94, -0.52], [-0.09, -0.46, -2.23]]}, {"site": "O3", "mean": -1.67, "tensor": [[-1.95, -0.05, 0.41], [-0.11, -1.48, 0.17], [0.51, 0.26, -1.58]]}, {"site": "O4", "mean": -1.7, "tensor": [[-2.47, 0.17, -0.49], [0.29, -1.42, 0.05], [-0.49, -0.05, -1.22]]}], "infrared_active_frequencies_cm-1": [75, 95, 105, 113, 134, 145, 169, 183, 185, 209, 220, 224, 236, 246, 251, 278, 279, 299, 301, 346, 357, 368, 373, 420, 428, 447, 454, 468, 491, 526, 543, 773, 784, 808, 820, 845, 849, 877, 888], "permittivity_that_each_adds": [0.25, 0.24, 0.16, 0.12, 0.16, 0.06, 0.15, 0.06, 0.2, 0.01, 0.22, 0.16, 0.34, 0.19, 0.09, 0.0, 0.07, 0.53, 0.02, 0.06, 0.01, 0.07, 0.06, 0.09, 0.1, 0.02, 0.23, 0.0, 0.24, 0.06, 0.0, 0.12, 0.01, 0.02, 0.11, 0.17, 0.0, 0.04, 0.01], "other_optical_frequencies_cm-1": [83, 91, 94, 99, 123, 131, 139, 162, 162, 188, 195, 202, 232, 259, 266, 288, 296, 304, 341, 364, 385, 403, 441, 441, 474, 491, 496, 524, 771, 811, 834, 847, 873, 877, 889, 906], "highest_polar_longitudinal_frequency_cm-1": 932}, "ground_state": {"method": "r²SCAN", "program": "dft", "energy_above_hull_meV_per_atom": 0, "magnetic_order": "none"}, "notes_on_the_results": {"notes": ["Of the 4.51 that the ions add to the mean permittivity, 0.53 comes from the vibration at 299 cm⁻¹ (kinetic energy 52% Mg and 39% O). The lowest vibration that adds 0.1 or more is at 75 cm⁻¹ (46% O, 26% As and 23% Zn), and adds 0.25. The polar vibrations' mean frequency, weighted by what each adds and taken over inverse squares, is 172 cm⁻¹.", "The lowest optical vibration's kinetic energy is 46% O, 26% As and 23% Zn, and the highest one's 84% O and 16% As.", "The structure's symmetry forbids piezoelectricity."]}, "run_times": {"this_property": ["r²SCAN DFPT Γ-point phonons, permittivity and Born charges with their ground state (26 atoms, 36 k-points, further k-points of its own for the field's response): 1.9 min on 16 vCPUs (Intel Xeon)."]}}